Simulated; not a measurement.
{"formula": "Sc5O6", "space_group": "C2/m", "property": "orbital make-up of the electronic states", "method": {"name": "r²SCAN, with Löwdin's projections of the states", "program": "our DFT code", "known_error": "In our tests on 61 crystals, our DFT code and VASP agreed within 0.05 eV on a centre and 1 point on a share nine times in ten, but another choice of orbitals often changes a share by 10 to 60% of itself, and typically moves a centre by 0.1 eV, or by 0.3 for an early metal's d and 0.7 for a metal's p."}, "notes": ["Our DFT code projects the states on free atoms' orbitals, made orthogonal by Löwdin's method, and our own script averages over energy, so counts and shares are approximate.", "A shell's centre is the mean energy of the middle 80% of its filled states, over all its element's atoms, and its marks are the means around their 10% and 90% points. Its count includes its share of the bonds, so a formally empty shell has one too.", "What a shell has below the lowest energy that is counted, as in the 2s bands of N, O and F, is left out, so its count can be short.", "Energies are from the Fermi level, and states are counted down to −12 eV. A shell may have gaps between its marks, so its centre is a mean and needn't be a level. Weight in a distant band can pull a mark far out, and the centre too.", "Densities of states are of both spins, and are converged to about 5%, except beside narrow peaks and in dips. Those at the Fermi level are averaged over about 0.1 eV, so beside a steep edge they take in its tail.", "The rest of the states lies in shells that aren't named, such as most elements' outer s, or in no orbital, as between the atoms. Most metals' empty p shells aren't projected on, so their neighbours' counts and shares take in part of that weight.", "The d shell of Sc is wide enough to take in part of the neighbours' states, so its weight in the filled states and at the Fermi level can be too high."], "structure": {"cell": {"a": 5.395, "b": 9.332, "c": 5.359, "beta": 109.36}, "sites": [["Sc", "2a", 0, 0, 0], ["Sc", "4g", 0, 0.3415, 0], ["Sc", "4h", 0, 0.1666, 0.5], ["O", "4i", 0.2396, 0, 0.7514], ["O", "8j", 0.239, 0.1736, 0.239]], "relaxed_in": "r²SCAN", "starting_structure": "a calculated one from the Alexandria database"}, "values": {"filled_shells": {"Sc 3d": {"electrons_per_atom": 1.5, "centre_eV": -4.72, "lower_mark_eV": -7.8, "upper_mark_eV": -0.2}, "O 2p": {"electrons_per_atom": 5.0, "centre_eV": -6.63, "lower_mark_eV": -7.8, "upper_mark_eV": -5.5}}, "states_at_the_fermi_level_per_eV_per_atom": 0.36, "mean_states_per_eV_per_atom_in_ranges_from_the_fermi_level": {"−1.5 to 0 eV": 0.18, "−0.3 to 0 eV": 0.34, "0 to 0.3 eV": 0.38, "0 to 1.5 eV": 0.46}, "shares_at_the_fermi_level_percent": {"Sc 3d": 90, "O 2p": 9, "the rest": 2}, "states_at_the_fermi_level_per_eV_per_atom_of_its_element": {"Sc 3d": 0.7, "O 2p": 0.058}}, "ground_state": {"method": "r²SCAN", "program": "our DFT code", "energy_above_hull_meV_per_atom": 82, "magnetic_order": "none"}, "notes_on_the_results": {"notes": ["Within 1.5 eV of the Fermi level the density of states, per eV and atom and averaged over about 0.1 eV, is highest (0.64) at +1.10 eV. Unaveraged, it is under 0.002, as in a gap or a very light band, from about −5.02 to −1.42 eV."]}, "run_times": {"this_property": ["Our DFT code, r²SCAN single point with density of states (11 atoms, 448 k-points, 2,925-point k-mesh for the density of states): 28 s on 16 vCPUs (AMD EPYC)."]}}